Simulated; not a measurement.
{"formula": "NaFeO2", "space_group": "Pna2_1", "property": "relaxed structure and ground state", "method": {"name": "vdW-DF2", "program": "VASP 6.6.1", "in_general": "The crystal is relaxed with density functional theory in VASP, a plane-wave PAW code, using vdW-DF2, a nonlocal van der Waals functional, with spin. DFT starts from a learned potential's guess (PET-MAD or PET-OMat) where that lies near the starting structure, and from the starting structure too where the guess goes far. A few collinear magnetic orders are tried wherever a moment survives, and the relaxation keeps the starting symmetry unless such an order lowers it. All this is at 0 K, for perfectly ordered crystals, without zero-point energy, spin–orbit coupling or a Hubbard U. VASP gives the energies, forces and stresses, and our own optimiser moves the atoms and the cell, with the stress corrected for the finite cutoff.", "caveats": ["This functional's exchange is a GGA's, which makes a magnetic insulator's gap far too narrow, or closes it. In our test rev-vdW-DF2 gave NiCl₂ 1.0 eV, where HSE06 gave 4.2."]}, "notes": ["This functional's exchange is a GGA's, which makes a magnetic insulator's gap far too narrow, or closes it. In our test rev-vdW-DF2 gave NiCl₂ 1.0 eV, where HSE06 gave 4.2."], "values": {"volume_Å3_per_atom": 14.15, "density_g_per_cm3": 3.25, "formation_energy_eV_per_atom": -1.849, "band_gap_eV": 1.49, "least_direct_gap_eV": 1.51, "magnetic_order": "antiferromagnetic", "net_spin_moment_μB_per_formula_unit": 0.0, "largest_atomic_spin_moment_μB": 3.26}, "structure": {"cell": {"a": 5.797, "b": 7.098, "c": 5.504}, "sites": [["Na", "4a", 0.0813, 0.1227, 0], ["Fe", "4a", 0.0701, 0.627, 0.0099], ["O", "4a", 0.046, 0.5887, 0.3494], ["O", "4a", 0.1145, 0.1605, 0.4266]], "relaxed_in": "vdW-DF2", "starting_structure": "a measured one from the Crystallography Open Database", "before_relaxation": {"space_group": "Pna2_1", "cell": {"a": 5.672, "b": 7.136, "c": 5.377}, "sites": [["Na", "4a", 0.084, 0.151, 0], ["Fe", "4a", 0.062, 0.63, 0.011], ["O", "4a", 0.043, 0.584, 0.35], ["O", "4a", 0.12, 0.153, 0.438]]}}, "measured": ["Measured at an unlisted temperature: a = 5.672 Å, b = 7.136 Å and c = 5.377 Å (Bertaut et al., Journal de physique, 1964; COD 1008191). The relaxed volume is 4.1% larger. In the measured cell, the relaxed fractional coordinates put every atom within 0.21 Å of its measured place."], "notes_on_the_results": {"notes": ["Relaxed NaFeO₂: space group Pna2_1, 16 atoms in the primitive cell, 14.15 Å³ per atom, 3.25 g/cm³", "Neighbours: Na has 4 O (2 at 2.33, 1 at 2.34 and 1 at 2.37 Å) [NaO₄ tetrahedron, angles 105 to 123°; 1 more O at 3.17 Å]. Fe has 4 O (2 at 1.89, 1 at 1.90 and 1 at 1.91 Å) [FeO₄ tetrahedron]. O1 has 2 Fe at 1.89 Å (127° apart) and 2 Na at 2.33 Å. O2 has 2 Fe at 1.90 and 1.91 Å (126° apart) and 2 Na at 2.34 and 2.37 Å. The shortest Na–Fe distance is 3.34 Å, Fe–Fe 3.38 Å and Na–Na 3.39 Å.", "DFT ends in this structure both from the starting structure and from a learned potential's guess.", "Formation energy: −1.849 eV per atom, from bcc Na (space group Im-3m), ferromagnetic bcc Fe (space group Im-3m) and O₂ molecules.", "Magnetism: antiferromagnetic, with no net moment. Spins are opposed in all of the Fe–Fe pairs at 3.39 Å. The spins form alternating (010) layers, 1.8 Å apart. The moments within atomic spheres, whose radii are about 0.4 of each atom's shortest bond and so grow with it, are Fe ±3.26 μB.", "This is the lowest state found from 14 collinear starts. On the structure relaxed from parallel spins, rougher runs with fewer k-points give the states these energies in meV per Fe, by the share of Fe–Fe pairs that are opposed: this order (all at 3.40 Å, all at 3.43 Å and all at 6.17 Å), −515; all at 3.40 Å, half at 3.43 Å and half at 6.17 Å, −403; half at 3.40 Å, all at 3.43 Å and none at 6.17 Å, −401; half at 3.40 Å, all at 3.43 Å and all at 6.17 Å, −400; parallel, 0. With each relaxed and with the full k-points, this state lies 564 meV per Fe below parallel spins. The list leaves out further states, from −284 up.", "Band gap (vdW-DF2): 1.49 eV, indirect, from the zone-boundary point k = (0, 0.5, 0.5) to the zone-boundary point k = (0.5, 0.5, 0.5). The least direct gap is 1.51 eV, at the zone-boundary point k = (0.5, 0.5, 0.5). Here k is in the reciprocal axes of the conventional cell."]}, "run_times": {"this_calculation": ["VASP, vdW-DF2 single point, 25 runs: from 52 s (16 atoms, 24 k-points, spin-polarised, light settings) to 6.4 min (32 atoms, 24 k-points, spin-polarised, light settings) on 32 vCPUs, summing to 63 min.", "The learned potential PET-OMat, finite-difference Hessian to precondition DFT's relaxation, 3 runs (16 atoms): 9 to 13 s each on 4 vCPUs (AMD EPYC), summing to 33 s.", "VASP, vdW-DF2 relaxation, 3 runs (16 atoms, spin-polarised): from 4.8 min (48 k-points, 3 steps) to 7.8 min (36 k-points, 8 steps) on 32 vCPUs (AMD EPYC), summing to 18 min.", "VASP, vdW-DF2 single point with band energies (16 atoms, 96 k-points, bands at 142 k-points, spin-polarised): 12 min on 32 vCPUs (AMD EPYC).", "Together these used 49 vCPU-hours."]}}